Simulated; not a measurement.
{"formula": "Ag2CuHgF6", "space_group": "P2_1/c", "property": "Bader charges", "method": {"name": "r²SCAN+U (U = 3 eV on Cu), with Bader's analysis of the density", "program": "our DFT code", "known_error": "In our tests on over 100 crystals, our DFT code's and VASP's mean charges of an element differed by 0.01 e in the median, and by about 0.3 e at most, in perchlorates, where our DFT code's match a calculation with all the electrons."}, "notes": ["A Bader charge is not an oxidation state: in a salt it's usually smaller, and in an alloy it also counts how the atoms share the space.", "Our own script averages the atoms' charges, and gives any maximum of the density on a bond between two like atoms of a non-metal or metalloid to those atoms.", "The values leave out spin–orbit coupling.", "The remaining notes are on the crystal's structure and ground state.", "In our tests on five chlorides and bromides, the gap in r²SCAN with a U was up to 1.5 eV too narrow. We have tested no fluoride, whose gap may be several eV too narrow.", "r²SCAN+U can choose the wrong magnetic order, or give one to a crystal that really has none.", "Where Cu is beyond divalent, the gap and the moments can be false: r²SCAN with a U gave both to LaCuO₃, whose films are paramagnetic metals (Wang et al., arXiv:2504.07369, 2025)."], "caution": "The crystal's structure or ground state is in some doubt; see the notes after the results.", "values": {"mean_charges_e": {"Ag": 0.8, "Cu": 1.43, "Hg": 1.29, "F": -0.72}, "mean_basin_volumes_Å3": {"Ag": 18.6, "Cu": 8.8, "Hg": 17.9, "F": 12.7}}, "structure": {"cell": {"a": 5.749, "b": 5.924, "c": 10.041, "beta": 124.88}, "sites": [["Ag", "4e", 0.2671, 0.061, 0.7479], ["Cu", "2a", 0, 0, 0], ["Hg", "2d", 0.5, 0, 0.5], ["F", "4e", 0.1003, 0.0556, 0.2162], ["F", "4e", 0.2313, 0.7328, 0.0717], ["F", "4e", 0.3787, 0.2032, 0.0612]], "relaxed_in": "r²SCAN+U (U = 3 eV on Cu)", "starting_structure": "a calculated one from the Alexandria database"}, "ground_state": {"method": "r²SCAN+U", "program": "our DFT code", "energy_above_hull_meV_per_atom": 27, "magnetic_order": "ferromagnetic", "kind_of_order_is_decided_in_this_method": false}, "notes_on_the_results": {"notes": ["The remaining notes are on the crystal's structure and ground state.", "The magnetic order is undecided, since the lowest states are too close to rank with confidence."]}, "run_times": {"this_property": ["Our DFT code, r²SCAN+U single point with Bader charges (20 atoms, 160 k-points, spin-polarised): 1.9 min on 16 vCPUs (Intel Xeon)."]}}